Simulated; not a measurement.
{"formula": "Mg12In6Al", "space_group": "R-3", "property": "orbital make-up of the electronic states", "method": {"name": "r²SCAN, with Löwdin's projections of the states", "program": "our DFT code", "known_error": "In our tests on 61 crystals, our DFT code and VASP agreed within 0.05 eV on a centre and 1 point on a share nine times in ten, but another choice of orbitals often changes a share by 10 to 60% of itself, and typically moves a centre by 0.1 eV, or by 0.3 for an early metal's d and 0.7 for a metal's p."}, "notes": ["Our DFT code projects the states on free atoms' orbitals, made orthogonal by Löwdin's method, and our own script averages over energy, so counts and shares are approximate.", "A shell's centre is the mean energy of the middle 80% of its filled states, over all its element's atoms, and its marks are the means around their 10% and 90% points. Its count includes its share of the bonds, so a formally empty shell has one too.", "Energies are from the Fermi level, and states are counted down to −17 eV. A shell may have gaps between its marks, so its centre is a mean and needn't be a level. Weight in a distant band can pull a mark far out, and the centre too.", "Densities of states are of both spins, and are converged to about 5%, except beside narrow peaks and in dips. Those at the Fermi level are averaged over about 0.1 eV, so beside a steep edge they take in its tail.", "These states are calculated without spin–orbit coupling, which would split In 5p."], "caution": "Some of these results are doubtful; see the notes after them.", "values": {"filled_shells": {"In 5s": {"electrons_per_atom": 1.6, "centre_eV": -5.52, "lower_mark_eV": -7.8, "upper_mark_eV": -1.8}, "In 5p": {"electrons_per_atom": 3.2, "centre_eV": -2.52, "lower_mark_eV": -5.5, "upper_mark_eV": -0.6}, "Al 3p": {"electrons_per_atom": 2.6, "centre_eV": -3.07, "lower_mark_eV": -6.7, "upper_mark_eV": -0.6}}, "states_at_the_fermi_level_per_eV_per_atom": 0.37, "mean_states_per_eV_per_atom_in_ranges_from_the_fermi_level": {"−1.5 to 0 eV": 0.37, "−0.3 to 0 eV": 0.37, "0 to 0.3 eV": 0.35, "0 to 1.5 eV": 0.41}, "shares_at_the_fermi_level_percent": {"In 5p": 40, "In 5s": 9, "Al 3p": 5, "the rest": 45}, "states_at_the_fermi_level_per_eV_per_atom_of_its_element": {"In 5s": 0.11, "In 5p": 0.48, "Al 3p": 0.38}}, "structure": {"cell": {"a": 12.94, "c": 9.229}, "sites": [["Mg", "18f", 0.0475, 0.2358, 0.0772], ["Mg", "18f", 0.0591, 0.2361, 0.4216], ["In", "18f", 0.0497, 0.2147, 0.7487], ["Al", "3a", 0, 0, 0]], "relaxed_in": "r²SCAN", "starting_structure": "a calculated one from the Alexandria database"}, "ground_state": {"method": "r²SCAN", "program": "our DFT code", "energy_above_hull_meV_per_atom": 102, "magnetic_order": "none"}, "notes_on_the_results": {"notes": ["Within 1.5 eV of the Fermi level the density of states, per eV and atom and averaged over about 0.1 eV, is highest (0.46) at the upper end of that range. Within 1.5 eV of the Fermi level it is lowest (0.33) at −0.55 eV.", "The rest of the states lies in shells that aren't named, such as most elements' outer s, or in no orbital, as between the atoms. At the Fermi level it is so large that the named shells are a poor description. Most metals' empty p shells aren't projected on, so their neighbours' counts and shares take in part of that weight."]}, "run_times": {"this_property": ["Our DFT code, r²SCAN single point with density of states (19 atoms, 5×5×5 k-mesh, 9×9×9 k-mesh for the density of states): 30 s on 16 vCPUs (AMD EPYC)."]}}